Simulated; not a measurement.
{"film": "amorphous In–Ga–Zn oxide (In:Ga:Zn = 3:2:1)", "defect": "an oxygen vacancy", "method": "Plane-wave PAW DFT in VASP 6.6.1, with the potentials In_d, Ga_d_GW, Zn, O and H, at 450 eV, in a periodic amorphous cell of about 72 metal atoms, made self-consistent at the one k-point (¼, ¼, ¼). Each run begins with a rough one in PBEsol, which in a charged cell gives a BRMIX warning, as it starts from neutral atoms. Every run is a single point at a structure that r²SCAN relaxed in our DFT code, in a cell that a learned potential had quenched. A defect's structure is a minimum from a search about one site. It needn't be the lowest there, nor its charge the stable one. The cell has one defect for about 100 O, and a uniform background cancels any charge. Its O are matched to the perfect film's by the least movement, which also names any vacant site, and a distance from the defect is from the nearest of that site and its H. r²SCAN and LAK are meta-GGAs, and HSE06 is a screened hybrid. A quadrupole coupling, as NMR sees it, is C_Q = eQV_zz/h, where V_zz is the largest principal value in size of the electric field gradient at the nucleus, with the atoms at rest and no spin. η is that tensor's asymmetry, from 0 to 1, and near 1 the sign of C_Q means little. Q is 2.85783 for ²H, −25.58 for ¹⁷O, 772 for ¹¹⁵In, 107 for ⁷¹Ga and 122 for ⁶⁷Zn, in mb (Pyykkö, Mol. Phys. 116, 1328, 2018), the last good to 8%. The cores are frozen, so their polarisation is left out. The atoms described are any H, any hydroxyl's O, the nearest metal to any H on metal and, where electrons are trapped, the nearby metal or pair of metals whose spheres gain most s electrons in r²SCAN. Beside an H, those must also match the metals that hold the electrons in our DFT code. If that leaves no O or no metal, the most changed one is added, which is that within 4 Å whose 1s level the defect moves most, up or down. In, Ga and Zn count as bonded to O within 2.65, 2.35 and 2.5 Å, and to H within 2.45, 2.2 and 2.25, and H to O within 1.3.", "film's_making": "The film is modelled by 8 cubic, periodic and stoichiometric cells of 174 atoms, with no surface and no hydrogen of their own. A learned potential cooled each from a melt, at 10 K/ps from 1,900 to 700 K, at no pressure. r²SCAN relaxed the cells to zero pressure, though a cube keeps a shear stress of about 1 GPa, and aged them: it put a vacancy (neutral, and +2) or a proton at each O, or a hydride beside each metal atom, relaxed, undid that and relaxed again, and kept any form that was over 0.04 eV lower with no O–O or metal–metal bond. A wider search can still find lower ones. A sputtered or ALD film isn't made so, and its structure may differ.", "known_errors": "Against PySCF's r²SCAN with all electrons in 11 small molecules, the gradients at In, Ga and Zn were on average 10 to 12% too small with the usual potentials, and 2 to 4% with semicore ones, which free the next s and p shells. With either they were about 4% too small at O, and 3% too large at H. In four cells of amorphous InGaZnO₄, semicore potentials raised In's by 10%, Ga's by 9% and Zn's by 4%. No value here is corrected for that. In five defects' cells with the usual potentials, a cutoff of 600 eV or four k-points moved an element's in r²SCAN by under 1% on average. No larger cell was tried, and no second code has repeated a film.", "lab_check": "Against seven measured couplings of Zn, Ga and O in crystalline oxides and hydroxides, r²SCAN's median miss was 20%, which misses our bar of 15%, LAK's 20% and HSE06's 18%. r²SCAN's were 20 to 26% too small at three Ga, 43% at the one Zn, and up to 17% too large at three O. With semicore potentials, which we tried afterwards, its median miss was 18%. We found none at In or H, or in a film.", "series": "Quadrupole couplings: oxygen vacancies in amorphous In–Ga–Zn oxide (In:Ga:Zn = 3:2:1)", "cell": {"name": "cell 4, site 122", "atoms_with_no_defect": "In36 Ga24 Zn12 O102", "side_Å": 13.03, "film's_density_g/cm³": 6.15}, "charge": "+2", "metals_about_the_vacant_site_in_the_perfect_film": "In3Ga", "atoms_within_4_Å_of_the_defect_or_described_below,_by_their_numbers_in_this_cell,_xyz_in_Å": "the vacant site: 0.00 0.00 0.00; In 35: -0.27 1.20 -1.92; In 12: -1.55 -1.71 -0.52; O 139: 0.69 -1.92 -1.26; Ga 46: 2.01 -1.33 -0.09; In 19: -1.59 1.15 1.51; O 149: 1.40 -1.45 1.60; O 171: -1.69 -0.22 -2.00; O 99: -1.89 2.17 -0.38; O 145: -2.95 -0.26 0.34; O 131: 2.96 0.19 -0.42; O 147: 1.07 2.56 -1.13; O 80: -0.72 0.03 2.99; O 88: -1.06 -2.77 1.12; O 91: -0.16 2.48 1.99; O 126: 2.21 1.02 2.45; O 135: 1.39 0.59 -3.31; Ga 58: -3.44 1.20 -0.82; In 14: 2.84 1.62 -1.86; Ga 47: 2.47 -0.77 2.97", "nuclei": [{"nucleus": "¹⁷O of atom 171", "is": "the most changed O within 4 Å", "neighbours_(and_how_many_O_each_metal_has)": "In at 2.01 Å (5 O), In at 2.11 Å (5 O), In at 2.19 Å (5 O)", "from_the_defect_Å": 2.63, "in_the_perfect_film": "Ga at 2.09 Å (5 O), In at 2.12 Å (5 O), In at 2.13 Å (6 O), In at 2.24 Å (6 O)", "moved_from_there_Å": 0.35, "in_the_perfect_film_in_r²SCAN": {"C_Q_MHz": 2.62, "η": 0.42}, "C_Q_MHz": {"r²SCAN": -4.0, "LAK": -3.86, "HSE06": -4.17}, "η": {"r²SCAN": 0.84, "LAK": 0.8, "HSE06": 0.86}}, {"nucleus": "¹¹⁵In of atom 35", "is": "the most changed metal within 4 Å", "neighbours": "O at 2.01, 2.05, 2.07, 2.25 and 2.44 Å; nearest metal In at 3.06 Å", "from_the_defect_Å": 2.28, "in_the_perfect_film": "O at 2.09, 2.12, 2.13, 2.16, 2.32 and 2.36 Å; nearest metal In at 3.12 Å", "moved_from_there_Å": 0.18, "in_the_perfect_film_in_r²SCAN": {"C_Q_MHz": 318, "η": 0.48}, "C_Q_MHz": {"r²SCAN": -341, "LAK": -339, "HSE06": -366}, "η": {"r²SCAN": 0.62, "LAK": 0.63, "HSE06": 0.6}}], "other_atoms_within_4_Å": {"columns": "the atom (and its neighbours), its distance from the defect in Å, C_Q in MHz in the perfect film in r²SCAN, the same here in r²SCAN, LAK and HSE06, and η here in r²SCAN", "rows": ["In 12 (5 O, was 6 O) 2.37 234 -355 -354 -378 0.87", "O 139 (InGa2, was In2Ga2) 2.40 -3.24 3.78 3.62 3.89 0.78", "Ga 46 (4 O, was 5 O) 2.42 16.3 17.5 17.5 18.3 0.62", "In 19 (5 O, was 6 O) 2.48 106 277 273 295 0.20", "O 149 (InGa2) 2.58 6.41 4.67 4.36 4.86 0.82", "O 99 (In3Ga) 2.91 -1.99 1.22 1.21 1.25 0.92", "O 145 (In3Ga) 2.98 1.51 -1.84 -1.80 -1.83 0.42", "O 131 (In2Ga) 3.00 5.21 5.20 4.81 5.47 0.48", "O 147 (In4) 3.00 -1.68 -2.52 -2.44 -2.58 0.70", "O 80 (In2Ga) 3.08 5.32 5.26 4.92 5.46 0.01", "O 88 (In2Ga) 3.17 5.04 5.23 4.84 5.44 0.77", "O 91 (In3) 3.18 4.44 4.83 4.40 5.14 0.54", "O 126 (InGa2) 3.45 3.63 3.92 3.62 4.13 0.90", "O 135 (In3Ga) 3.64 4.57 4.27 4.11 4.37 0.53", "Ga 58 (4 O, was 5 O) 3.74 -25.8 -29.0 -29.2 -30.3 0.79", "In 14 (5 O) 3.76 209 231 230 242 0.81", "Ga 47 (5 O, was 4 O) 3.94 12.7 -7.8 -7.7 -8.0 0.39"]}, "run_times": ["r²SCAN ground state, with core levels and field gradients, in VASP, 2 runs (173 to 174 atoms): 548 to 653 s each on 16 vCPUs (AMD EPYC).", "LAK ground state, with core levels and field gradients, in VASP (173 atoms): 762 s on 16 vCPUs (AMD EPYC).", "HSE06 ground state, with core levels and field gradients, in VASP (173 atoms): 4,651 s on 16 vCPUs (AMD EPYC)."]}